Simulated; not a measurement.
{"formula": "La2Co3CuGe4", "space_group": "P-4m2", "property": "magnetic moments under pressure", "method": {"name": "r²SCAN, from cells of slightly less and more volume with the shape and atoms relaxed, at 0 K", "program": "dft", "known_error": "In our tests of r²SCAN on three strongly magnetic metals, the net moment's fall with pressure was within 12% of the measured one in two of them, but three times too small in YFe₂, and in 29 crystals whose d ln m/d ln V was 1 or more, another meta-GGA found no magnetic order in half, and typically differed by a factor of two in the rest."}, "notes": ["The remaining notes are on the crystal's structure and ground state.", "r²SCAN puts the magnetic metals Cr, Fe and Co too low in energy beside many of their compounds, so one that has been made can seem unstable, most of all where that element is among its competing phases.", "r²SCAN can give a metal moments that are too large, or that the real one lacks, and can choose the wrong order."], "caution": "Some of these results are doubtful; see the notes after them.", "structure": {"cell": {"a": 4.206, "c": 9.787}, "sites": [["La", "2g", 0, 0.5, 0.2532], ["Co", "1a", 0, 0, 0], ["Co", "2g", 0, 0.5, 0.619], ["Cu", "1b", 0.5, 0.5, 0], ["Ge", "1c", 0.5, 0.5, 0.5], ["Ge", "1d", 0, 0, 0.5], ["Ge", "2g", 0, 0.5, 0.8627]], "relaxed_in": "r²SCAN", "starting_structure": "a calculated one from the Alexandria database"}, "values": {"log_moment_slope_with_log_volume": 0.72, "hydrostatic_bulk_modulus_GPa": 110}, "ground_state": {"method": "r²SCAN", "program": "dft", "energy_above_hull_meV_per_atom": 70, "magnetic_order": "antiferromagnetic"}, "notes_on_the_results": {"notes": ["With 2% less and more volume (steps of 0.02 in ln V), and the shape and atoms relaxed, in the same magnetic order, the pressure changes by +2.30 and −2.09 GPa, which is a bulk modulus of 110 GPa. Each 1% of volume changes a by 0.36% and c by 0.27%.", "The integral of the spin density's size, which is 0.22 μB per atom, changes by −1.73% when squeezed and by +1.14% when stretched, so d ln m/d ln V is 0.72.", "Its elastic constants didn't settle whether the structure is mechanically stable, and these results are for it with its symmetry kept."]}, "run_times": {"this_property": ["r²SCAN relaxation in a fixed cell, 5 runs (20 atoms, 294 k-points, spin-polarised): from 1.8 min (3 steps) to 5.4 min (4 steps) on 16 vCPUs (Intel Xeon), summing to 18 min."]}}